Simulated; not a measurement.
{"formula": "NaScSeS", "space_group": "R3m", "property": "relaxed structure and formation energy", "method": {"name": "r²SCAN", "program": "dft", "known_error": "On compounds other than oxides and halides in our tests, it missed measured formation enthalpies by 0.06 eV per atom and volumes by 1.6% on average. Its competing phases and elements may have used any of our builds. Put on one zero, their energies agreed within 0.13 meV per atom in nine of ten, but about one magnetic run in fifty ended in another state."}, "notes": ["A learned potential took the relaxation's first steps, and DFT finished it. No distortion of lower symmetry was looked for, except any that an order of spins or orbitals brings, so the crystal may be unstable against one.", "The hull is built from a list of measured and predicted phases of these elements, in the same method. Most of those were relaxed by a learned potential and then loosely by DFT, which in a few left the potential's cell as it was.", "In our tests the cohesive energies of 22 transition metals missed by 0.4 eV per atom on average, and a compound carries its elements' errors in proportion.", "Our list of phases has no other structure of this formula, so none was compared.", "The gap in r²SCAN is typically 20 to 30% too narrow, by our tests."], "structure": {"cell": {"a": 3.842, "c": 20.189}, "sites": [["Na", "3a", 0, 0, 0], ["Sc", "3a", 0, 0, 0.493], ["Se", "3a", 0, 0, 0.2365], ["S", "3a", 0, 0, 0.7576]], "relaxed_in": "r²SCAN", "before_relaxation": {"source": "a calculated one from the Open Quantum Materials Database", "space_group": "R3m", "cell": {"a": 3.847, "c": 20.33}, "sites": [["Na", "3a", 0, 0, 0], ["Sc", "3a", 0, 0, 0.4927], ["Se", "3a", 0, 0, 0.2364], ["S", "3a", 0, 0, 0.7578]]}}, "values": {"formation_energy_eV_per_atom": -1.924, "energy_above_hull_meV_per_atom": 7, "cohesive_energy_eV_per_atom": 4.57, "band_gap_eV": 1.74, "gap_is_direct": false, "least_direct_gap_eV": 2.44, "density_g_per_cm3": 3.46, "volume_Å3_per_atom": 21.5, "magnetic_order": "none", "dimensions_of_bonding": 3, "is_polar": true, "nearest_neighbours_Å": {"Sc–S": 2.62, "Sc–Se": 2.71, "Na–S": 2.88}, "neighbours": {"Na": "3 S at 2.88 Å and 3 Se at 2.96 Å [NaS₃Se₃ octahedron, angles 81 to 98°]", "Sc": "3 S at 2.62 Å and 3 Se at 2.71 Å [ScS₃Se₃ octahedron, angles 88 to 94°]", "Se": "3 Sc at 2.71 Å and 3 Na at 2.96 Å", "S": "3 Sc at 2.62 Å and 3 Na at 2.88 Å"}, "shortest_distances_of_other_pairs_Å": {"Na–Na": 3.84, "Sc–Sc": 3.84, "Na–Sc": 3.91}, "lowest_mixture_of_other_formulas": [{"formula": "NaScS2", "space_group": "R-3m", "share_of_atoms": 0.5, "formation_energy_eV_per_atom": -2.018, "structure_is_from": "the Materials Project"}, {"formula": "NaScSe2", "space_group": "R-3m", "share_of_atoms": 0.5, "formation_energy_eV_per_atom": -1.843, "structure_is_by_analogy": true}], "energy_above_that_mixture_meV_per_atom": 7}, "notes_on_the_results": {"notes": ["Through its 3 Se and 3 S, Na shares edges with 6 Na and 6 Sc, and corners with 6 Sc. Through its 3 Se and 3 S, Sc shares edges with 6 Na and 6 Sc, and corners with 6 Na.", "The formation energy is relative to bcc Na, hcp Sc (ferromagnetic in r²SCAN, unlike the real metal; the moments lower that metal by about 40 meV per Sc atom), trigonal Se and orthorhombic S₈.", "No moments survive from a start with parallel spins.", "The band gap is indirect, from Γ to the zone-boundary point k = (0, 0.5, 1). The least direct gap lies at Γ. Here k is in the reciprocal axes of the conventional cell."]}, "run_times": {"relaxation_and_ground_state": ["The learned potential PET-MAD, first guess at the structure, which DFT may not use (4 atoms): 13 s on 4 vCPUs (AMD EPYC).", "r²SCAN single point, 2 runs (4 atoms): 5 s (108 k-points, spin-polarised) and 7 s (500 k-points) on 4 vCPUs (Intel Xeon).", "r²SCAN relaxation (4 atoms, 108 k-points, 4 steps): 7 s on 4 vCPUs (Intel Xeon).", "r²SCAN single point with band energies, 2 runs (4 atoms, 108 k-points): 4 s (bands at 26 k-points) and 8 s (bands at 80 k-points) on 4 vCPUs (Intel Xeon).", "Together these used 2.9 vCPU-minutes."]}}